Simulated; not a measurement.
{"formula": "CaLaAsS", "space_group": "R3m", "property": "second-order optical susceptibility", "method": {"name": "r²SCAN perturbation theory to third order, for the electrons at low frequency with the ions held, on the structure from r²SCAN+rVV10", "program": "The DFT code, with our own scripts for the figures over directions", "known_error": "In our tests on CdTe, ZnGeP₂, GaAs and ZnO, whose gaps in r²SCAN are under 1.5 eV, the largest entries were 1.2, 1.2, 1.35 and 3.2 times those measured with infrared light (ZnO's by Zu et al., arXiv:2304.14532), and a smaller entry was far rougher."}, "notes": ["The response has local fields but no excitons, and keeps r²SCAN's own gap, which is about 0.9 eV on its k-mesh, though a mesh can miss the band edges.", "d is half of χ⁽²⁾, in Voigt's notation with x along a and z along c. Symmetry, and Kleinman's at low frequency, gives the entries that aren't listed, and all change sign in the inverted crystal.", "A powder's d is Kurtz and Perry's root mean square over orientations, which ignores phase matching. The largest d is a size, without its sign."], "caution": "The crystal's structure or ground state is in some doubt; see the notes after the results.", "values": {"powder_d_pm_per_V": 21.5, "largest_d_with_pump_and_harmonic_polarised_alike_pm_per_V": 33.6, "light_polarised_for_that_d": "along c", "d_pm_per_V": {"d33": 33.6, "d22": 23.3, "d31": -8.33}, "refractive_indices_for_light_polarised": {"across c": 2.907, "along c": 2.694}, "miller_ratio_pm_per_V": 0.061}, "structure": {"cell": {"a": 4.251, "c": 20.374}, "sites": [["Ca", "3a", 0, 0, 0], ["La", "3a", 0, 0, 0.4983], ["As", "3a", 0, 0, 0.7497], ["S", "3a", 0, 0, 0.2511]], "relaxed_in": "r²SCAN+rVV10", "starting_structure": "a calculated one from the Alexandria database"}, "ground_state": {"method": "r²SCAN+rVV10", "program": "dft", "energy_above_hull_meV_per_atom": 94, "magnetic_order": "none"}, "notes_on_the_results": {"notes": ["Miller's ratio is the powder's d over the cube of the mean linear susceptibility. The run bounds its own numerical error at 0.05 pm/V in an entry of d.", "The remaining notes are on the crystal's structure and ground state.", "At its size, the gap in r²SCAN+rVV10 is typically 20 to 40% too narrow, by our tests, and can be under half the real one."]}, "run_times": {"this_property": ["r²SCAN DFPT Raman tensors and χ⁽²⁾ with their ground state (4 atoms, 6×6×6 k-mesh, 10×10×10 k-mesh for the density and further k-points of its own for the field's response): 2.7 min on 16 vCPUs (Intel Xeon)."]}}